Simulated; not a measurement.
{"film": "amorphous InGaZnO₄ of low density (5.53 g/cm³)", "defect": "one H in an oxygen vacancy", "method": "Plane-wave PAW DFT in VASP 6.6.1, with the potentials In_d, Ga_d_GW, Zn, O and H, at 450 eV, in a periodic amorphous cell of about 72 metal atoms, made self-consistent at the one k-point (¼, ¼, ¼). Each run begins with a rough one in PBEsol, which in a charged cell gives a BRMIX warning, as it starts from neutral atoms. Every run is a single point at a structure that r²SCAN relaxed in our DFT code, in a cell that a learned potential had quenched. A defect's structure is a minimum from a search about one site. It needn't be the lowest there, nor its charge the stable one. The cell has one defect for about 100 O, and a uniform background cancels any charge. Its O are matched to the perfect film's by the least movement, which also names any vacant site, and a distance from the defect is from the nearest of that site and its H. r²SCAN and LAK are meta-GGAs, and HSE06 is a screened hybrid. A quadrupole coupling, as NMR sees it, is C_Q = eQV_zz/h, where V_zz is the largest principal value in size of the electric field gradient at the nucleus, with the atoms at rest and no spin. η is that tensor's asymmetry, from 0 to 1, and near 1 the sign of C_Q means little. Q is 2.85783 for ²H, −25.58 for ¹⁷O, 772 for ¹¹⁵In, 107 for ⁷¹Ga and 122 for ⁶⁷Zn, in mb (Pyykkö, Mol. Phys. 116, 1328, 2018), the last good to 8%. The cores are frozen, so their polarisation is left out. The atoms described are any H, any hydroxyl's O, the nearest metal to any H on metal and, where electrons are trapped, the nearby metal or pair of metals whose spheres gain most s electrons in r²SCAN. Beside an H, those must also match the metals that hold the electrons in our DFT code. If that leaves no O or no metal, the most changed one is added, which is that within 4 Å whose 1s level the defect moves most, up or down. In, Ga and Zn count as bonded to O within 2.65, 2.35 and 2.5 Å, and to H within 2.45, 2.2 and 2.25, and H to O within 1.3.", "film's_making": "The film is modelled by 8 cubic, periodic and stoichiometric cells of 168 atoms, with no surface and no hydrogen of their own. A learned potential cooled each from a melt, at 10 K/ps from 1,900 to 700 K, in a swollen box that it then released, which left it less dense, with wider voids. r²SCAN relaxed the cells to zero pressure, though a cube keeps a shear stress of about 1 GPa, and aged them: it put a vacancy (neutral, and +2) or a proton at each O, or a hydride beside each metal atom, relaxed, undid that and relaxed again, and kept any form that was over 0.04 eV lower with no O–O or metal–metal bond. A wider search can still find lower ones. A sputtered or ALD film isn't made so, and its structure may differ.", "known_errors": "Against PySCF's r²SCAN with all electrons in 11 small molecules, the gradients at In, Ga and Zn were on average 10 to 12% too small with the usual potentials, and 2 to 4% with semicore ones, which free the next s and p shells. With either they were about 4% too small at O, and 3% too large at H. In four cells of amorphous InGaZnO₄, semicore potentials raised In's by 10%, Ga's by 9% and Zn's by 4%. No value here is corrected for that. In five defects' cells with the usual potentials, a cutoff of 600 eV or four k-points moved an element's in r²SCAN by under 1% on average. No larger cell was tried, and no second code has repeated a film.", "lab_check": "Against seven measured couplings of Zn, Ga and O in crystalline oxides and hydroxides, r²SCAN's median miss was 20%, which misses our bar of 15%, LAK's 20% and HSE06's 18%. r²SCAN's were 20 to 26% too small at three Ga, 43% at the one Zn, and up to 17% too large at three O. With semicore potentials, which we tried afterwards, its median miss was 18%. We found none at In or H, or in a film.", "series": "Quadrupole couplings: single H atoms in oxygen vacancies in amorphous InGaZnO₄ of low density (5.53 g/cm³)", "cell": {"name": "cell 2, site 81", "atoms_with_no_defect": "In24 Ga24 Zn24 O96", "side_Å": 12.94, "film's_density_g/cm³": 5.53}, "charge": "+1", "hydrogen_is": "H on metal", "metals_about_the_vacant_site_in_the_perfect_film": "In2Ga", "atoms_within_4_Å_of_the_defect_or_described_below,_by_their_numbers_in_this_cell,_xyz_in_Å": "the vacant site: 0.19 0.21 0.19; H 167: 0.00 0.00 0.00; In 6: -0.10 1.08 -1.54; In 15: -1.41 -1.26 0.32; O 129: 1.83 0.16 2.13; O 93: -0.66 -2.27 -1.39; O 91: 1.91 -2.08 -0.34; O 136: -1.34 2.47 -0.61; O 123: -2.38 0.07 1.59; Ga 35: 1.37 1.96 2.16; Ga 39: 1.05 -1.89 -1.96; O 151: -2.02 0.45 -2.31; O 122: 0.93 -0.35 -2.94; O 86: 1.58 2.25 -1.79; O 77: -0.44 2.18 2.64; Zn 62: -1.29 0.37 3.05; In 3: 3.15 -0.98 0.93; O 94: -0.81 -2.92 1.53; O 163: 1.67 3.22 0.87; Zn 67: 0.91 -3.48 0.49; O 109: -3.25 -2.06 -0.34; In 14: -1.66 3.43 1.24; Ga 41: -3.03 2.06 -1.25", "nuclei": [{"nucleus": "²H of atom 167", "is": "an H on metal", "neighbours_(and_how_many_O_each_metal_has)": "In at 1.88 Å (4 O), In at 1.92 Å (4 O); nearest O at 2.74 and 2.82 Å", "C_Q_MHz": {"r²SCAN": 0.048, "LAK": 0.05, "HSE06": 0.05}, "η": {"r²SCAN": 0.43, "LAK": 0.41, "HSE06": 0.43}}, {"nucleus": "¹⁷O of atom 109", "is": "the most changed O within 4 Å", "neighbours_(and_how_many_O_each_metal_has)": "Ga at 1.85 Å (4 O), In at 2.11 Å (4 O), In at 2.12 Å (5 O)", "from_the_defect_Å": 3.86, "in_the_perfect_film": "Ga at 1.89 Å (4 O), Zn at 2.13 Å (4 O), In at 2.17 Å (5 O), In at 2.23 Å (5 O)", "moved_from_there_Å": 0.07, "in_the_perfect_film_in_r²SCAN": {"C_Q_MHz": 2.28, "η": 0.93}, "C_Q_MHz": {"r²SCAN": 4.22, "LAK": 3.95, "HSE06": 4.42}, "η": {"r²SCAN": 0.42, "LAK": 0.44, "HSE06": 0.41}}, {"nucleus": "¹¹⁵In of atom 6", "is": "the nearest metal to an H on metal", "neighbours": "O at 2.06, 2.08, 2.17 and 2.25 Å; H at 1.88 Å; nearest metal In at 3.09 Å", "from_the_defect_Å": 1.88, "in_the_perfect_film": "O at 2.06, 2.11, 2.11, 2.17, 2.26 and 2.60 Å; nearest metal Ga at 3.02 Å", "moved_from_there_Å": 0.17, "in_the_perfect_film_in_r²SCAN": {"C_Q_MHz": -167, "η": 0.57}, "C_Q_MHz": {"r²SCAN": 194, "LAK": 191, "HSE06": 207}, "η": {"r²SCAN": 0.78, "LAK": 0.78, "HSE06": 0.77}}], "other_atoms_within_4_Å": {"columns": "the atom (and its neighbours), its distance from the defect in Å, C_Q in MHz in the perfect film in r²SCAN, the same here in r²SCAN, LAK and HSE06, and η here in r²SCAN", "rows": ["In 15 (4 O and 1 H, was 5 O) 1.92 297 237 235 249 0.56", "O 129 (InGaZn, was InGaZn2) 2.54 3.80 4.98 4.73 5.09 0.71", "O 93 (InGaZn, was InGaZn2) 2.74 3.90 3.92 3.68 4.06 0.71", "O 91 (InGaZn, was InGaZn2) 2.84 3.30 4.78 4.47 4.92 0.14", "O 136 (In2Ga) 2.85 4.36 4.65 4.24 4.91 0.24", "O 123 (In2Zn) 2.87 5.45 5.75 5.33 5.99 0.25", "Ga 35 (4 O) 2.89 -16.6 14.6 14.5 15.3 0.62", "Ga 39 (4 O) 2.92 -18.6 -12.9 -12.9 -13.6 0.97", "O 151 (In2Ga2) 3.10 2.91 3.07 2.86 3.25 0.51", "O 122 (In2GaZn, was InGaZn) 3.11 4.76 4.86 4.49 5.09 0.24", "O 86 (In2Ga) 3.16 5.40 5.66 5.15 5.92 0.29", "O 77 (InGaZn2) 3.21 -1.94 -2.60 -2.47 -2.70 0.69", "Zn 62 (3 O, was 4 O) 3.23 42.3 49.4 49.8 50.0 0.81", "In 3 (5 O) 3.26 -98 -73 -71 -75 0.27", "O 94 (In2GaZn) 3.39 2.77 3.00 2.81 3.18 0.57", "O 163 (Ga2Zn) 3.43 -5.31 -5.10 -4.74 -5.36 0.73", "Zn 67 (4 O, was 5 O) 3.63 -17.8 -20.7 -21.0 -21.7 0.58", "In 14 (5 O) 3.87 -211 -230 -227 -244 0.69", "Ga 41 (5 O) 3.87 25.5 23.0 23.3 23.9 0.72"]}, "run_times": ["r²SCAN ground state, with core levels and field gradients, in VASP, 2 runs (168 atoms): 546 to 1,280 s each on 16 vCPUs (Intel Xeon).", "LAK ground state, with core levels and field gradients, in VASP (168 atoms): 724 s on 16 vCPUs (Intel Xeon).", "HSE06 ground state, with core levels and field gradients, in VASP (168 atoms): 4,023 s on 16 vCPUs (AMD EPYC)."]}